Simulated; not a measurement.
{"formula": "CeMoF6", "space_group": "P312", "property": "Bader charges", "method": {"name": "r²SCAN+U (U = 1 eV on Ce and 2.7 eV on Mo), with Bader's analysis of the density", "program": "our DFT code", "known_error": "In our tests on over 100 crystals, our DFT code's and VASP's mean charges of an element differed by 0.01 e in the median, and by about 0.3 e at most, in perchlorates, where our DFT code's match a calculation with all the electrons."}, "notes": ["A Bader charge is not an oxidation state: in a salt it's usually smaller, and in an alloy it also counts how the atoms share the space.", "Our own script averages the atoms' charges, and gives any maximum of the density on a bond between two like atoms of a non-metal or metalloid to those atoms.", "The remaining notes are on the crystal's structure and ground state.", "The gap in r²SCAN+U may be too narrow, but a U on Mo or W can also open a gap in a crystal that is really a metal.", "r²SCAN+U can choose the wrong magnetic order, or give one to a crystal that really has none."], "caution": "The crystal's structure or ground state is in some doubt; see the notes after the results.", "structure": {"cell": {"a": 5.355, "c": 5.349}, "sites": [["Ce", "1a", 0, 0, 0], ["Mo", "1d", "1/3", "2/3", 0.5], ["F", "6l", 0.0324, 0.358, 0.2638]], "relaxed_in": "r²SCAN+U (U = 1 eV on Ce and 2.7 eV on Mo)", "starting_structure": "a calculated one from the Alexandria database"}, "values": {"mean_charges_e": {"Ce": 2.38, "Mo": 2.2, "F": -0.76}, "mean_basin_volumes_Å3": {"Ce": 18.8, "Mo": 12.9, "F": 16.5}}, "ground_state": {"method": "r²SCAN+U", "program": "our DFT code", "energy_above_hull_meV_per_atom": 80, "magnetic_order": "ferromagnetic"}, "notes_on_the_results": {"notes": ["The remaining notes are on the crystal's structure and ground state.", "The crystal's relaxation moved far from the starting structure.", "The crystal's relaxation began in space group C2 with 8 atoms in the primitive cell, and ended within 0.03 Å of the higher symmetry of space group P312."]}, "run_times": {"this_property": ["Our DFT code, r²SCAN+U single point with Bader charges (8 atoms, 300 k-points, spin-polarised): 73 s on 16 vCPUs (Intel Xeon)."]}}